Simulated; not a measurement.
{"material": "amorphous Sb₂₁S₆₅Te₁₄", "nominal_atomic_percent": {"S": 65.0, "Sb": 21.0, "Te": 14.0}, "how_its_cells_were_made": "A learned potential (a NEP) cooled 6 melts of about 100 atoms (starting temperature 1200 K) at 0.7 K/ps, under 0.3 GPa, and another, PET-MAD, annealed them. VASP, in r²SCAN+rVV10 without spin, then relaxed each glass's atoms and volume at 0 K. The melts were cooled under a load, which was chosen to bring six trial glasses near their measured densities. So fast a quench leaves more disorder than a real glass has, and the composition may really crystallise or unmix.", "cell": "Number 6 of 6. One cell's values scatter about the glass's.", "atoms_in_the_cell": {"S": 67, "Sb": 22, "Te": 14}, "structure": {"method": "A learned potential's quench, last relaxed in r²SCAN+rVV10 by our DFT code.", "cubic_cell_side_angstrom": 14.175, "positions_angstrom": {"S": [[4.06, 0.99, 7.14], [9.62, 8.72, 11.85], [2.76, 14.06, 10.54], [1.32, 7.67, 2.13], [9.62, 3.46, 10.87], [12.84, 4.17, 7.88], [13.14, 13.35, 6.48], [6.45, 14.05, 1.62], [9.31, 9.0, 6.51], [7.89, 0.73, 11.21], [1.66, 12.64, 3.87], [6.05, 7.77, 6.33], [12.2, 2.43, 4.8], [3.12, 4.61, 2.94], [9.61, 5.76, 13.84], [8.82, 3.46, 5.68], [7.62, 9.84, 9.41], [11.95, 11.77, 12.6], [13.14, 7.93, 9.56], [13.5, 12.89, 13.16], [11.2, 10.77, 9.24], [0.83, 5.94, 1.12], [9.67, 3.25, 7.55], [7.12, 0.66, 5.05], [11.9, 7.42, 2.61], [1.61, 2.63, 0.46], [2.36, 11.97, 8.33], [7.65, 6.21, 9.29], [3.68, 11.9, 13.64], [10.24, 12.91, 1.41], [13.61, 10.9, 1.49], [0.39, 5.58, 4.91], [5.85, 5.89, 0.54], [12.74, 7.61, 13.22], [2.55, 14.16, 2.86], [0.84, 4.27, 10.76], [11.14, 1.35, 12.68], [4.28, 3.58, 9.57], [4.1, 6.71, 11.38], [8.08, 11.66, 12.89], [7.48, 11.34, 3.68], [8.84, 12.57, 7.15], [4.92, 8.57, 2.51], [12.89, 10.26, 6.67], [2.15, 6.51, 8.22], [3.91, 4.61, 6.36], [2.54, 10.49, 0.4], [6.92, 4.16, 6.08], [8.27, 8.84, 0.95], [10.89, 10.4, 3.64], [5.48, 9.26, 12.98], [10.97, 4.86, 8.05], [8.43, 6.73, 3.74], [6.61, 4.19, 12.02], [11.2, 0.07, 9.48], [4.17, 10.63, 5.58], [1.5, 2.15, 5.26], [7.23, 3.22, 2.42], [0.38, 1.23, 8.76], [1.03, 10.52, 11.47], [4.37, 9.28, 8.95], [0.13, 10.23, 5.12], [3.75, 0.77, 12.0], [0.04, 14.0, 11.69], [10.84, 2.76, 1.8], [14.02, 2.68, 13.66], [10.69, 1.75, 3.52]], "Sb": [[7.72, 7.4, 13.2], [9.77, 8.72, 9.09], [4.64, 6.77, 8.88], [2.47, 6.67, 4.19], [6.64, 10.63, 0.52], [4.09, 4.33, 11.89], [12.52, 5.91, 0.77], [7.41, 3.79, 9.68], [2.58, 9.74, 7.26], [10.9, 6.64, 11.91], [2.24, 4.05, 8.22], [8.05, 6.47, 6.64], [9.43, 12.4, 9.55], [3.83, 8.16, 0.36], [7.15, 10.08, 6.94], [13.22, 11.95, 3.65], [11.21, 10.62, 0.98], [13.36, 13.12, 9.0], [8.69, 2.45, 12.88], [9.66, 12.52, 3.8], [0.83, 3.71, 3.36], [5.75, 13.13, 3.87]], "Te": [[12.3, 1.16, 0.51], [6.36, 5.35, 2.77], [12.81, 7.9, 7.18], [6.42, 13.21, 12.04], [3.3, 10.48, 3.26], [3.89, 2.4, 5.32], [5.1, 1.8, 1.25], [2.64, 0.17, 0.3], [1.27, 8.32, 10.18], [13.35, 2.84, 10.04], [10.62, 5.84, 3.9], [11.55, 0.98, 6.67], [3.06, 11.52, 10.71], [6.67, 13.99, 7.25]]}}, "density": {"method": "The volume that VASP's r²SCAN+rVV10 gave after the learned potential's quench.", "known_error": "It was about 4% under the measured density in 32 chalcogenide glasses and films.", "g_per_cm3": 3.86}, "thermal_conductivity": {"method": "Calculated by the harmonic theory of Allen and Feldman, in r²SCAN+rVV10 without spin, by our plane-wave PAW DFT code. That relaxed the cell's atoms again at its volume, to 0.003 eV/Å, and found its force constants by perturbation theory, at 300 eV and Γ. They were interpolated to 4×4×4 wavevectors. The long-ranged forces of the Born charges are left out in this cell, where the filled and empty levels at that k-point, which may be a defect's, lie within 0.5 eV, and the levels there are smeared by 0.05 eV. A mode's diffusivity sums its couplings to the others by the heat flux, and we gave that sum's delta function a Gaussian's standard deviation of 0.45 meV, which is four spacings of the lower half of the modes. The modes have Bose–Einstein statistics, and the structure is frozen at every temperature. Anharmonicity, the long free paths of sound waves, any electrons' heat and a film's interfaces are left out.", "known_error": "It usually reads low, and it failed its check on changes. For about 35 chalcogenide glasses and films at room temperature, it gave a median of about 0.75 of the measured value, and 0.6 to 1.15 for eight in ten. Most bulk selenides read about 0.7, as did Ge₂Sb₂Te₅, the best-measured film, while one laboratory's films and two Te-rich glasses mostly read high. It followed the changes among bulk Ge–Ga–Se glasses, but among like tellurides it did worse than assuming none. Other temperatures are unchecked, and many such glasses soften or crystallise below 600 K.", "cautions": ["Some of these results are doubtful; see the notes after them."], "at_300_k_w_per_m_k": 0.194, "along_x_y_and_z_at_300_k_w_per_m_k": [0.199, 0.185, 0.198], "by_temperature_w_per_m_k": {"100 K": 0.165, "150 K": 0.181, "200 K": 0.188, "250 K": 0.192, "300 K": 0.194, "400 K": 0.197, "500 K": 0.198, "600 K": 0.198}, "notes_on_the_results": {"cautions": ["In this cell, some interpolated modes away from Γ are imaginary, and are left out."]}}, "run_times": ["r²SCAN+rVV10 relaxation, perturbation theory and Allen–Feldman sums in our DFT code (103 atoms): 581 s on 16 vCPUs (AMD EPYC)."]}